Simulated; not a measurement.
{"formula": "ZrSe2", "space_group": "P-3m1", "property": "point defect", "of": {"defect": "Zr vacancy"}, "method": {"name": "HSE06 supercell at one k-point, with the atoms held where r²SCAN+rVV10 left them after a search in PBEsol, and corrected for its size", "program": "VASP 6.6.1, with our DFT code for the band gap and the permittivities, and pydefect 0.10.1 for the correction", "known_error": "This sort of defect wasn't checked systematically, but donors' levels deeper than 0.1 eV were 0.3 eV from measured ones on average, and anion vacancies' 0.5 eV."}, "notes": ["Charges from +2 to −4 were calculated, in a supercell of 54 atoms whose images lie 11.4 Å apart. There, at one mean-value k-point, away from Γ, VASP relaxed 34 defect structures with PBEsol, and then, with r²SCAN+rVV10, the best at each charge that the defect held. A relaxation stops, often at its first step in the second functional, once it is predicted to gain under 4 meV more in the first or 8 meV in the second, and that gain is counted. One that runs out of steps may have up to 50 meV left. The size correction (after Kumagai and Oba) uses a static permittivity of 7 to 58 by axis."], "caution": "Some of these results are doubtful; see the notes after them.", "values": {"host_band_gap_eV": 0.96, "stable_charges": [2, 0, -2], "transition_levels": [{"charges": "+2/0", "above_valence_band_eV": 0.09, "below_conduction_band_eV": 0.87}, {"charges": "0/-2", "above_valence_band_eV": 0.75, "below_conduction_band_eV": 0.21}]}, "structure": {"cell": {"a": 3.788, "c": 6.183}, "sites": [["Zr", "1a", 0, 0, 0], ["Se", "2d", "1/3", "2/3", 0.2537]], "relaxed_in": "r²SCAN+rVV10", "starting_structure": "a calculated one from the Materials Project"}, "ground_state": {"method": "r²SCAN+rVV10", "program": "our DFT code", "energy_above_hull_meV_per_atom": 0, "magnetic_order": "none"}, "notes_on_the_results": {"notes": ["VASP then ran HSE06 on seven of the defect's structures and on the perfect cell, with the atoms held. Those are the states that were stable in r²SCAN or might become so, and the hybrid hasn't tested any other charge. The valence-band top is the perfect cell's highest level, moved by r²SCAN's step from its k-point to the true top, and the gap of 1.0 eV is HSE06's by our DFT code.", "A hybrid can put a charge's structures and spins in another order than r²SCAN+rVV10 does, and tends to favour bonds between anions. So any other one that r²SCAN+rVV10 had relaxed was to be repeated too, if by r²SCAN+rVV10's differences of energy it would come within 0.2 eV of being stable in HSE06, or within 0.8 eV where it has more such bonds than r²SCAN+rVV10's choice. That added two runs, at a charge of 0, but none of them changes the stable states.", "As the Fermi level rises through the gap, the defect's charge goes from +2 to 0, then −2. (+2/0) lies 0.09 eV above the valence-band top and 0.87 eV below the conduction-band bottom. It takes more than one electron at once (negative U), and there the charge +1 lies 0.18 eV higher. (0/−2) lies 0.75 eV above the valence-band top and 0.21 eV below the conduction-band bottom. It takes more than one electron at once (negative U), and there the charge −1 lies 0.36 eV higher.", "Counting from the valence-band top, the study from r²SCAN+rVV10's energies, in the same gap, has (+2/0) at 0.01 eV; (0/−2) at 0.65 eV.", "At a charge of −2, its 6 nearest Se (at first 2.69 Å away) move by up to 0.2 Å outwards and 0.7 Å inwards, and two Se have formed a bond of 2.39 Å. At a charge of 0, one Se atom nearby moves 2.2 Å, into the empty site, and then has 4 Se at 2.46 to 2.99 Å. At a charge of +2, one Se atom nearby moves 3.0 Å, into the empty site, and then has 5 Se at 2.44 to 2.83 Å.", "At a charge of −2 or above, the vacancy's holes can bond the anions around it in many ways. So further starting structures brought those anions together, or moved one towards the empty site. The most promising new structures, if any, were also relaxed in r²SCAN+rVV10, and count where it finds them clearly lower. A still lower one isn't ruled out. That near the valence-band top, and at so high a charge, (+2/0) may not lie in the gap at all, given the error of the correction for the cell's size. That near the conduction-band bottom, and at so high a charge, (0/−2) may not lie in the gap at all, given the error of the correction for the cell's size. Not every starting structure settled in the search for a distortion that traps a hole at a charge of −2, so a lower state at a charge of −1 may have been missed.", "At a charge of 0 and +2 it has in effect become Se on Zr's site beside a vacancy of Se. No barrier to that change was calculated, so a plain vacancy may persist, with other levels. Only the nearest neighbours are listed, so longer bonds may be left out.", "The remaining notes are on the crystal's structure and ground state.", "At its size, the gap in r²SCAN+rVV10 is typically 20 to 40% too narrow, by our tests, and can be under half the real one."]}, "run_times": {"this_property": ["Our DFT code, r²SCAN single point, 2 runs (3 atoms): 5 s (144 k-points) and 7 s (576 k-points) on 4 vCPUs (Intel Xeon).", "Our DFT code, r²SCAN single point with band energies, 4 runs (3 atoms): from 4 s (320 k-points, bands at 12 k-points) to 9 s (320 k-points, bands at 33 k-points) on 4 vCPUs, summing to 25 s.", "Our DFT code, HSE06 single point with band energies (3 atoms, 240 k-points, bands at 3 k-points): 26 s on 16 vCPUs (AMD EPYC).", "Our DFT code, r²SCAN DFPT Γ-point phonons, permittivity and Born charges with their ground state (3 atoms, 320 k-points, 1,352-point k-mesh for the density and further k-points of its own for the field's response): 45 s on 4 vCPUs (AMD EPYC).", "pydefect, finite-size charge corrections, 41 runs: 2 to 4 s each on 4 vCPUs (AMD EPYC), summing to 1.8 min.", "Its runs, timed or not, include those on the perfect crystal, and the semilocal search for the defect's structures."]}}